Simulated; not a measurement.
{"formula": "Ba2CuFe2F14", "space_group": "C2/c", "property": "relaxed structure and formation energy", "method": {"name": "r²SCAN+U (U = 3 eV on Cu and 2.5 eV on Fe)", "program": "dft", "known_error": "On oxides, oxysalts and halides of mono- and divalent Cu in our tests, each left out of the fit of its elements' energies, it missed measured formation enthalpies by 0.02 eV per atom on average. Its competing phases and elements may have used any of our builds. Put on one zero, their energies agreed within 0.13 meV per atom in nine of ten, but about one magnetic run in fifty ended in another state."}, "notes": ["A learned potential took the relaxation's first steps, and DFT finished it. No distortion of lower symmetry was looked for, except any that an order of spins or orbitals brings, so the crystal may be unstable against one.", "The hull is built from a list of measured and predicted phases of these elements, in the same method. Most of those were relaxed by a learned potential and then loosely by DFT, which in a few left the potential's cell as it was.", "The energies of the metals with a U, and of O₂, F₂ and Cl₂, each have a shift that is fitted to measured formation enthalpies.", "In our tests on fluorides of Cr and Co, the method favoured the metal's higher valence by about 0.2 eV per metal atom, which bears on the energy above the hull.", "A label such as F1 counts that element's sites, in the structure's order.", "The formation energy is relative to bcc Ba, Cu's fitted energy, Fe's fitted energy and F₂'s fitted energy.", "In our tests on five chlorides and bromides, the gap in r²SCAN with a U was up to 1.5 eV too narrow. We have tested no fluoride, whose gap may be several eV too narrow.", "r²SCAN+U can choose the wrong magnetic order, or give one to a crystal that really has none.", "Where Cu is beyond divalent, the gap and the moments can be false: r²SCAN with a U gave both to LaCuO₃, whose films are paramagnetic metals (Wang et al., arXiv:2504.07369, 2025)."], "caution": "Some of these results are doubtful; see the notes after them.", "structure": {"cell": {"a": 13.958, "b": 5.135, "c": 15.172, "beta": 93.83}, "sites": [["Ba", "8f", 0.1812, 0.4915, 0.1244], ["Cu", "4a", 0, 0, 0], ["Fe", "8f", 0.1174, 0.506, 0.3749], ["F", "8f", 0.0054, 0.466, 0.667], ["F", "8f", 0.0771, 0.0396, 0.1038], ["F", "8f", 0.0692, 0.3106, 0.4797], ["F", "8f", 0.1001, 0.1904, 0.9444], ["F", "8f", 0.1444, 0.2122, 0.315], ["F", "8f", 0.1813, 0.3002, 0.7884], ["F", "8f", 0.2352, 0.5186, 0.9414]], "relaxed_in": "r²SCAN+U (U = 3 eV on Cu and 2.5 eV on Fe)", "before_relaxation": {"source": "a calculated one from the Alexandria database", "space_group": "C2/c", "cell": {"a": 14.129, "b": 5.55, "c": 14.74, "beta": 92.58}, "sites": [["Ba", "8f", 0.1926, 0.4667, 0.1285], ["Cu", "4a", 0, 0, 0], ["Fe", "8f", 0.1139, 0.4941, 0.3725], ["F", "8f", 0.0143, 0.4964, 0.6576], ["F", "8f", 0.0564, 0.0161, 0.1105], ["F", "8f", 0.0866, 0.2656, 0.4746], ["F", "8f", 0.0924, 0.2257, 0.9626], ["F", "8f", 0.1603, 0.2414, 0.2995], ["F", "8f", 0.1622, 0.2823, 0.7879], ["F", "8f", 0.2354, 0.4888, 0.9414]]}}, "values": {"formation_energy_eV_per_atom": -2.79, "energy_above_hull_meV_per_atom": 45, "band_gap_eV": 0.06, "gap_is_direct": false, "least_direct_gap_eV": 0.07, "density_g_per_cm3": 4.38, "volume_Å3_per_atom": 14.28, "magnetic_order": "ferrimagnetic", "kind_of_order_is_decided_in_this_method": false, "net_moment_μB_per_formula_unit": 7.0, "dimensions_of_bonding": 3, "is_polar": false, "nearest_neighbours_Å": {"Fe–F": 1.79, "Cu–F": 1.86, "Ba–F": 2.59}, "neighbours": {"Ba": "12 F at 2.59 to 3.30 Å [1 more F at 3.42 Å]", "Cu": "6 F (2 at 1.86, 2 at 1.90 and 2 at 1.94 Å) [CuF₆ octahedron, angles 85 to 95°]", "Fe": "6 F at 1.79 to 2.03 Å [FeF₆ octahedron, uneven bonds, angles 83 to 101°]", "F1": "1 Fe at 1.79 Å and 1 Ba at 2.59 Å", "F2": "1 Cu at 1.86 Å and 2 Ba at 2.74 and 3.17 Å", "F3": "1 Cu at 1.90 Å, 1 Fe at 2.03 Å (Cu–F–Fe 138°) and 1 Ba at 2.80 Å", "F4": "1 Fe at 1.91 Å and 1 Cu at 1.94 Å (Fe–F–Cu 141°)", "F5": "1 Fe at 1.81 Å and 2 Ba at 2.79 and 3.30 Å", "F6": "1 Fe at 1.91 Å and 2 Ba at 2.71 Å", "F7": "1 Fe at 1.87 Å and 3 Ba (1 at 2.93, 1 at 2.97 and 1 at 3.06 Å)"}, "shortest_distances_of_other_pairs_Å": {"Cu–Fe": 3.63, "Ba–Fe": 3.76, "Ba–Cu": 3.96}, "lowest_mixture_of_other_formulas": [{"formula": "BaFeF6", "space_group": "C2/m", "share_of_atoms": 0.421, "formation_energy_eV_per_atom": -2.986, "structure_is_by_analogy": true}, {"formula": "Ba3Cu2F12", "space_group": "Pnnm", "share_of_atoms": 0.298, "formation_energy_eV_per_atom": -3.053, "structure_is_by_analogy": true}, {"formula": "FeF3", "space_group": "R-3c", "share_of_atoms": 0.14, "formation_energy_eV_per_atom": -2.638, "structure_is_from": "the Materials Project"}, {"formula": "CuFeF6", "space_group": "R-3", "share_of_atoms": 0.14, "formation_energy_eV_per_atom": -2.114, "structure_is_from": "our own calculations"}], "energy_above_that_mixture_meV_per_atom": 45}, "notes_on_the_results": {"notes": ["Through its 12 F, Ba shares a face with 1 Fe, edges with 6 Ba, 2 Cu and 3 Fe, and a corner with 1 Fe. Through its 6 F, Cu shares edges with 4 Ba, and corners with 4 Fe. Through its 6 F, Fe shares a face with 1 Ba, edges with 3 Ba, and corners with 1 Ba and 2 Cu.", "Another structure of this formula, one from the Materials Project in space group C2/c too but with its atoms arranged differently, lies 8 meV per atom above the crystal.", "The magnetic order is undecided, since the lowest states are too close to rank with confidence.", "Occupations of the d shells' natural orbitals, out of 1 for each spin, with U = 3 eV on Cu and 2.5 eV on Fe: Cu, majority 0.99 × 5 and minority 0.99 × 3, 0.47, 0.40; Fe, majority 0.99 × 3, 0.98, 0.82 and minority 0.27, 0.22, 0.13, 0.11, 0.10.", "The electrons with a U may settle in several states, and this is the lowest that a search found in this cell.", "The band gap is indirect, from a point near k = (0, 0.16, 0.06) to the zone-boundary point k = (0.5, 0.5, 0). Both edges of the gap belong to the majority spin. The least direct gap within one spin lies at a point near k = (0.2, 0.31, −0.06). Here k is in the reciprocal axes of the conventional cell."]}, "run_times": {"relaxation_and_ground_state": ["The learned potential PET-OMat, first guess at the structure, which DFT may not use (38 atoms): 9 s on 4 vCPUs (Intel Xeon).", "r²SCAN+U single point, 38 runs: from 8 s (38 atoms, 12 k-points, spin-polarised, light settings) to 4.3 min (38 atoms, 180 k-points, spin-polarised) on 16 vCPUs, summing to 37 min.", "r²SCAN+U search for the lowest filling of the orbitals, 2 runs (38 atoms, 9 k-points, spin-polarised, light settings): 46 s to 27 min each on 4 vCPUs (Intel Xeon).", "r²SCAN+U relaxation, 5 runs (spin-polarised): from 89 s (38 atoms, 80 k-points, 2 steps) to 3.9 min (38 atoms, 80 k-points, 10 steps) on 16 vCPUs (Intel Xeon), summing to 16 min.", "r²SCAN+U single point with band energies, 2 runs (38 atoms, 180 k-points, spin-polarised): 3.5 min (bands at 53 k-points) and 8.1 min (bands at 159 k-points) on 16 vCPUs (Intel Xeon).", "Together these used 19 vCPU-hours."]}}